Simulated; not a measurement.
{"formula": "La5RhSb2", "space_group": "Pnma", "property": "orbital make-up of the electronic states", "method": {"name": "r²SCAN+rVV10, with Löwdin's projections of the states", "program": "our DFT code", "known_error": "In our tests on 61 crystals, our DFT code and VASP agreed within 0.05 eV on a centre and 1 point on a share nine times in ten, but another choice of orbitals often changes a share by 10 to 60% of itself, and typically moves a centre by 0.1 eV, or by 0.3 for an early metal's d and 0.7 for a metal's p."}, "notes": ["Our DFT code projects the states on free atoms' orbitals, made orthogonal by Löwdin's method, and our own script averages over energy, so counts and shares are approximate.", "The values leave out spin–orbit coupling."], "caution": "The crystal's structure or ground state is in some doubt; see the notes after the results.", "values": {"filled_shells": null, "shares_at_the_fermi_level_percent": null}, "structure": {"cell": {"a": 12.843, "b": 9.219, "c": 8.346}, "sites": [["La", "4c", 0.003, 0.25, 0.0435], ["La", "4c", 0.1991, 0.25, 0.6261], ["La", "4c", 0.2955, 0.25, 0.1499], ["La", "8d", 0.0641, 0.538, 0.3127], ["Rh", "4c", 0.0136, 0.25, 0.4273], ["Sb", "8d", 0.1734, 0.0064, 0.9231]], "relaxed_in": "r²SCAN+rVV10", "starting_structure": "a calculated one from the Alexandria database"}, "ground_state": {"method": "r²SCAN+rVV10", "program": "our DFT code", "energy_above_hull_meV_per_atom": 0, "magnetic_order": "ferromagnetic", "kind_of_order_is_decided_in_this_method": false}, "notes_on_the_results": {"notes": ["A run for this analysis departs from the ground state's: a moment differs by 0.20 μB. So one of the two isn't converged, or they are in different states. For that reason its figures, which follow, don't count as the crystal's values. Filled states per atom, of the shells that this analysis covers, with their centre, and in brackets their mean energies around the 10% and the 90% mark: La 5d, 2.2 electrons at −1.90 eV (−4.60 to −0.21); La 4f, 0.2 electrons at −1.74 eV (−3.23 to −0.15); Rh 4d, 8.2 electrons at −2.80 eV (−3.17 to −2.32); Sb 5s, 1.5 electrons at −9.39 eV (−9.65 to −9.06); Sb 5p, 3.7 electrons at −2.66 eV (−3.58 to −1.82). Energies are from the Fermi level, and states are counted down to −12 eV, or −17 for La 5d, Sb 5s and Sb 5p. A shell may have gaps between its marks, and a little weight in a distant band can pull either one far out. The d shell of La is wide enough to take in part of its neighbours' states, so its count can be too high. The f shell of La is empty in the free atom, so what is counted in it is mixed in from other states, and depends much on the projection.", "A run for this analysis departs from the ground state's: a moment differs by 0.20 μB. So one of the two isn't converged, or they are in different states. For that reason its figures, which follow, don't count as the crystal's values. States at the Fermi level, per eV and per atom of each element: La 5d 0.902, La 4f 0.099, Rh 4d 0.256, Sb 5s 0.009 and Sb 5p 0.113. So the states there are 71% La 5d, 8% La 4f, 4% Rh 4d, 4% Sb 5p and 13% in other orbitals. The d shell of La is wide enough to take in part of its neighbours' states, so its share can be too high. The f shell of La is empty in the free atom, so its share depends much on the projection. All the states, of both spins, per eV and atom: 0.792 at the Fermi level. Below it they average 0.869 over 0.3 eV and 0.498 over 1.5 eV, and above it 0.961 and 1.197. Within 1.5 eV of the Fermi level, and averaged over about 0.1 eV, that density is highest (1.90) at the upper end of that range. It is lowest (0.006) at −1.35 eV.", "The remaining notes are on the crystal's structure and ground state.", "The magnetic order is undecided, since a rougher run with opposed spins, which are slight within the atomic spheres, ended near or below parallel spins and wasn't followed up. DFT often gives a metal weak moments that the real one lacks, so this one's may not be real."]}, "run_times": {"this_property": ["Our DFT code, r²SCAN+rVV10 single point with density of states, 2 runs (32 atoms, 280-point k-mesh for the density of states, spin-polarised): 15 min (60 k-points) and 36 min (210 k-points) on 16 vCPUs (Intel Xeon)."]}}